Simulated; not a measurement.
{"formula": "YRhPtSi2", "space_group": "I-4m2", "property": "plasma frequency and Fermi velocity", "method": {"name": "r²SCAN", "program": "The DFT code and BoltzTraP2 26.3.1", "known_error": "In our tests on 28 metals, its plasma frequencies missed the measured ones by 13% in the median and were mostly too high, most of all in the magnets Fe and FeSn, at 1.7 and 2.6 times the measured."}, "notes": ["BoltzTraP2 interpolated the bands from 264 irreducible k-points. The sums over the Fermi surface are at 300 K, without spin–orbit coupling. The plasma frequency is Drude's, unscreened. All electrons are taken to have one mean free path λ, which isn't calculated. Correlations that make electrons heavier are left out."], "caution": "The crystal's structure or ground state is in some doubt; see the notes after the results.", "structure": {"cell": {"a": 4.042, "c": 10.083}, "sites": [["Y", "2a", 0, 0, 0], ["Rh", "2c", 0, 0.5, 0.25], ["Pt", "2d", 0, 0.5, 0.75], ["Si", "4e", 0, 0, 0.3835]], "relaxed_in": "r²SCAN", "starting_structure": "a calculated one from the Alexandria database"}, "values": {"plasma_frequency_eV": 3.97, "rms_fermi_velocity_1e5_m_per_s": 4.63, "resistivity_times_mean_free_path_1e-16_ohm_m2": 16.3, "lowest_plasma_frequency_eV": 3.35, "highest_plasma_frequency_eV": 4.99, "resistivity_times_mean_free_path_along_best_axis_1e-16_ohm_m2": 11.1, "resistivity_times_mean_free_path_along_worst_axis_1e-16_ohm_m2": 21.4}, "ground_state": {"method": "r²SCAN", "program": "dft", "energy_above_hull_meV_per_atom": 48, "magnetic_order": "none"}, "notes_on_the_results": {"notes": ["The plasma frequency is 3.35 eV in the ab plane and 4.99 along c, with a root mean square of 3.97. On their own k-mesh, these sums have 0.46 states per eV and atom at the Fermi level.", "The resistivity times λ is 21.4 × 10⁻¹⁶ Ω m² in the ab plane and 11.1 along c, with a harmonic mean of 16.3.", "The remaining notes are on the crystal's structure and ground state.", "The crystal lies 48 meV per atom above another structure of this formula, one built by analogy with a form of YIrPtSi₂, in space group P4/nmm."]}, "run_times": {"this_property": ["r²SCAN single point with band energies, 3 runs (5 atoms, 512 k-points): from 11 s (bands at 89 k-points) to 36 s (bands at 320 k-points) on 4 vCPUs (Intel Xeon), summing to 65 s.", "BoltzTraP2, band interpolation and Boltzmann transport, 2 runs (5 atoms, 4 bands): 6 s (89 irreducible k-points) and 7 s (264 irreducible k-points) on 4 vCPUs (AMD EPYC).", "Together these used 5.2 vCPU-minutes."]}}